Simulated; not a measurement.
{"formula": "Mg3[BPO4(OH)3]2·6H2O", "space_group": "P-1", "property": "effective masses", "method": {"name": "r²SCAN+rVV10 without spin–orbit coupling or phonons, as the bare bands' conductivity masses, averaged over each edge's carriers at 300 K", "program": "The DFT code and BoltzTraP2 26.3.1", "known_error": "We have no test on bands as narrow as its holes', whose masses depend strongly on the functional, and whose real carriers often hop as small polarons, while in our tests the electrons' masses of 12 semiconductors were 8% off HSE06's."}, "notes": ["A carrier's mass is the harmonic mean over directions.", "The distance to the next band is the least at one k-point, among the states within 0.1 eV of the edge.", "A density-of-states mass gives the effective density of states at 300 K, and can lie under the conductivity mass where a band isn't parabolic.", "Coordinates of k are in the reciprocal axes of the conventional cell.", "The remaining notes are on the crystal's structure and ground state.", "The gap in r²SCAN+rVV10 is typically 20 to 30% too narrow, by our tests."], "values": {"electron_mass_mₑ": 0.53, "electron_masses_by_direction_mₑ": {"at 15° from [1−10]": 0.51, "at 19° from [111]": 0.53, "at 13° from [11−1]": 0.55}, "electron_mass_within_layers_mₑ": 0.52, "electron_density_of_states_mass_mₑ": 0.52, "effective_density_of_conduction_states_at_300_K_per_cm3": 9.4e+18, "conduction_bottom_at": "Γ", "distance_to_the_next_conduction_band_eV": 1.58, "hole_mass_mₑ": 16, "hole_masses_by_direction_mₑ": {"at 26° from [1−11]": 13, "at 12° from [1−1−1]": 16, "at 12° from [110]": 20}, "hole_mass_within_layers_mₑ": 16, "hole_density_of_states_mass_mₑ": 12, "effective_density_of_valence_states_at_300_K_per_cm3": 9.8e+20, "valence_top_at": "zone-boundary point k = (0.5, 0.5, 0.5)", "distance_to_the_next_valence_band_eV": 0.01}, "structure": {"cell": {"a": 6.25, "b": 6.286, "c": 9.689, "alpha": 83.33, "beta": 83.95, "gamma": 73.34}, "sites": [["Mg", "1a", 0, 0, 0], ["Mg", "2i", 0.3196, 0.3357, 0.3336], ["H", "2i", 0.1368, 0.3416, 0.8465], ["H", "2i", 0.1468, 0.1548, 0.5682], ["H", "2i", 0.158, 0.3869, 0.5998], ["H", "2i", 0.2962, 0.6878, 0.1228], ["H", "2i", 0.3156, 0.6751, 0.4642], ["H", "2i", 0.3464, 0.1352, 0.8546], ["H", "2i", 0.3224, 0.3378, 0.0502], ["H", "2i", 0.4435, 0.6669, 0.8967], ["H", "2i", 0.5161, 0.9065, 0.3655], ["B", "2i", 0.236, 0.8739, 0.2873], ["P", "2i", 0.1367, 0.7551, 0.7218], ["O", "2i", 0.0114, 0.0132, 0.3391], ["O", "2i", 0.0131, 0.5788, 0.7115], ["O", "2i", 0.1716, 0.7678, 0.8741], ["O", "2i", 0.2146, 0.216, 0.9099], ["O", "2i", 0.2298, 0.8441, 0.1405], ["O", "2i", 0.2382, 0.26, 0.5448], ["O", "2i", 0.2806, 0.6612, 0.3692], ["O", "2i", 0.3551, 0.7116, 0.631], ["O", "2i", 0.4025, -0.0058, 0.3035], ["O", "2i", 0.3914, 0.3947, 0.1187]], "relaxed_in": "r²SCAN+rVV10", "starting_structure": "a measured one from the Crystallography Open Database"}, "ground_state": {"method": "r²SCAN+rVV10", "program": "dft", "energy_above_hull_meV_per_atom": 0, "magnetic_order": "none"}, "run_times": {"this_property": ["r²SCAN+rVV10 single point with band energies, 6 runs (45 atoms, 32 k-points): from 6 s (bands at 1 k-point) to 48 s (bands at 320 k-points) on 16 vCPUs (AMD EPYC), summing to 2.4 min.", "BoltzTraP2, band interpolation and Boltzmann transport (45 atoms, 7 bands, 562 irreducible k-points): 5 s on 4 vCPUs (AMD EPYC).", "Together these used 39 vCPU-minutes."]}}